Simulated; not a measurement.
{"formula": "Pb4Fe3O8Cl", "space_group": "P4/mmm", "property": "electric field gradients and quadrupole couplings", "method": {"name": "r²SCAN+U (U = 2.5 eV on Fe)", "program": "dft", "known_error": "In our tests on 74 crystals, none a known magnet or with a U, 83 quadrupole couplings lay typically 10% from the measured ones, but small ones can be far off, and in four salts with nearly degenerate d orbitals Fe's Mössbauer splittings were mostly 1.6 to 3 times too large."}, "notes": ["The gradients are for atoms at rest. Vzz is the tensor's principal value of largest size. A coupling is the size of eQVzz/h, for the isotope's tabulated quadrupole moment Q (Stone, IAEA, INDC(NDS)-0833, 2021). A site's number counts its element's sites in the structure's order.", "Spin–orbit coupling is left out, which can move the gradients at and beside Pb. In our tests it moved some heavy elements' by next to nothing, and Bi's in Bi₂Se₃ by over half.", "We haven't compared a gradient at Pb1 and Pb2 with measurement, so the known error doesn't cover it.", "The gradients are those of the magnetic state, whose order, uneven filling of the orbitals or slight distortion can give a site a gradient or an asymmetry that the structure's symmetry forbids. Where it makes a site's atoms differ, the largest is given. An NQR line leaves out the hyperfine field of that order, which would split it.", "The remaining notes are on the crystal's structure and ground state.", "In our tests on oxides, the gap in r²SCAN with a U missed measured ones by 0.5 eV on average, and was about as often too wide as too narrow.", "With spin–orbit coupling a gap in r²SCAN+U is usually too narrow, so it needn't be nearer the real one than the gap without.", "r²SCAN+U can choose the wrong magnetic order, or give one to a crystal that really has none."], "caution": "The crystal's structure or ground state is in some doubt; see the notes after the results.", "values": {"sites": {"Pb1": {"Vzz_1e21_V_per_m2": -0.32, "asymmetry": 0.0}, "Pb2": {"Vzz_1e21_V_per_m2": -15.3, "asymmetry": 0.0}, "Fe1": {"Vzz_1e21_V_per_m2": 4.97, "asymmetry": 0.0}, "Fe2": {"Vzz_1e21_V_per_m2": 0.69, "asymmetry": 0.0}, "O1": {"Vzz_1e21_V_per_m2": 1.75, "asymmetry": 0.6, "isotope": "17O", "quadrupole_coupling_size_MHz": 1.08, "highest_NQR_line_MHz": 0.305}, "O2": {"Vzz_1e21_V_per_m2": 3.7, "asymmetry": 0.0, "isotope": "17O", "quadrupole_coupling_size_MHz": 2.29, "highest_NQR_line_MHz": 0.687}, "O3": {"Vzz_1e21_V_per_m2": 3.35, "asymmetry": 0.61, "isotope": "17O", "quadrupole_coupling_size_MHz": 2.08, "highest_NQR_line_MHz": 0.586}, "Cl": {"Vzz_1e21_V_per_m2": 2.66, "asymmetry": 0.0, "Vzz_axis": "along c", "isotope": "35Cl", "quadrupole_coupling_size_MHz": 5.26, "highest_NQR_line_MHz": 2.63}}}, "structure": {"cell": {"a": 3.926, "c": 15.362}, "sites": [["Pb", "2g", 0, 0, 0.1155], ["Pb", "2g", 0, 0, 0.3781], ["Fe", "1c", 0.5, 0.5, 0], ["Fe", "2h", 0.5, 0.5, 0.2552], ["O", "2f", 0, 0.5, 0], ["O", "2h", 0.5, 0.5, 0.1339], ["O", "4i", 0, 0.5, 0.2871], ["Cl", "1d", 0.5, 0.5, 0.5]], "relaxed_in": "r²SCAN+U (U = 2.5 eV on Fe)", "starting_structure": "a calculated one from the Materials Project"}, "ground_state": {"method": "r²SCAN+U", "program": "dft", "energy_above_hull_meV_per_atom": 19, "magnetic_order": "antiferromagnetic"}, "notes_on_the_results": {"notes": ["By Löwdin's projections, Cl's p orbital along the axis of Vzz holds 1.84 electrons, and the two across it 1.85 each on average. These counts move charge from anions to cations, so they compare only between sites with like neighbours, and to about 0.03 electron. In our tests an imbalance of under 0.2 electron followed the gradient poorly.", "The remaining notes are on the crystal's structure and ground state.", "The ground state's band edges weren't searched for again with spin–orbit coupling, so its gap with that may be too wide."]}, "run_times": {"this_property": ["r²SCAN+U single point with electric field gradients (32 atoms, 100 k-points, spin-polarised): 60 s on 16 vCPUs (AMD EPYC).", "r²SCAN+U single point (32 atoms, 100 k-points, spin-polarised): 46 s on 16 vCPUs (AMD EPYC).", "Together these used 28 vCPU-minutes."]}}